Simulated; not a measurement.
{"material": "amorphous Al₅₈Si₄₂ oxide", "nominal_atomic_percent": {"Al": 21.4, "O": 63.1, "Si": 15.5}, "how_its_cells_were_made": "The learned potential PET-MAD-S 1.6 cooled 6 melts of about 102 atoms (starting temperature 3700 to 4200 K) at 81 to 92 K/ps, with its pressure corrected to DFT's, to 45% of their starting temperature, and then to 300 K in a few ps. VASP, in r²SCAN+rVV10 without spin, then relaxed each glass's atoms and volume at 0 K. Springs kept the hot anions from pairing. So fast a quench leaves more disorder than a real glass has, and the composition may really crystallise or unmix.", "cells": 6, "density": {"method": "The volume that VASP's r²SCAN+rVV10 gave after the learned potential's quench.", "known_error": "It was 4% from the measured density (root mean square) in 45 oxide glasses and dense films.", "g_per_cm3": 2.76}, "thermal_conductivity": {"method": "Calculated by the harmonic theory of Allen and Feldman, in r²SCAN+rVV10 without spin, by our plane-wave PAW DFT code. That relaxed each cell's atoms again at its volume, to 0.003 eV/Å, and found its force constants by perturbation theory, at 500 eV and Γ. They were interpolated to 4×4×4 wavevectors, with the long-ranged forces of the Born charges. A mode's diffusivity sums its couplings to the others by the heat flux, and we gave that sum's delta function a Gaussian's standard deviation of 1.5 meV, which is four spacings of the lower half of the modes. The modes have Bose–Einstein statistics, and the structure is frozen at every temperature. Anharmonicity, the long free paths of sound waves, any electrons' heat and a film's interfaces are left out.", "known_error": "It usually reads low, and it failed its check on films. For about 55 bulk oxide glasses at room temperature, it gave a median 0.8 of the measured value, and 0.65 to 1.1 for eight in ten. About a quarter of those were measured as diffusivities, which we multiplied by our own heat capacities. For 19 oxide and nitride films the median was 0.8 too, but that range was 0.5 to 1.6, and it predicted the changes between one laboratory's films no better than assuming none. In–Zn and In–Ga–Zn oxides read 0.45 to 0.75, and no oxide of Hf or Zr could be checked. Other temperatures are nearly unchecked, and the cold values can be much lower still, as Si₃N₄'s was at 100 K.", "numerical_tests": "In tests on three to fourteen oxide cells each, other k-points, a higher cutoff or HSE06 moved the value at 300 K by under 2%. Twice the atoms moved Al₂O₃'s by 2%, and SiO₂'s by −1 ± 8%. VASP's force constants, with our own sum, agreed within 3% in two cells.", "cautions": ["Some of these results are doubtful; see the notes after them."], "at_300_k_w_per_m_k": 1.11, "its_standard_error_over_the_cells": 0.02, "by_cell_at_300_k_w_per_m_k": {"1": 1.1, "2": 1.09, "3": 1.15, "4": 1.2, "5": 1.03, "6": 1.07}, "thermal_diffusivity_at_300_k_mm2_per_s": 0.524, "by_temperature_w_per_m_k": {"100 K": 0.473, "150 K": 0.708, "200 K": 0.882, "250 K": 1.01, "300 K": 1.11, "400 K": 1.23, "500 K": 1.31, "600 K": 1.36}, "notes_on_the_results": {"cautions": ["In cell 2, some interpolated modes away from Γ are imaginary, and are left out."]}}, "minimum_thermal_conductivity": {"method": "Cahill and Pohl's formula, for comparison, with the speeds of sound from Voigt's averages of VASP's r²SCAN+rVV10 elastic constants. For those a learned potential proposed how the ions follow a strain.", "known_error": "For about 75 oxides and nitrides, the value at 300 K was a median 1.0 times the measured one, and 0.7 to 1.6 for eight in ten. Such cells' Young's moduli average about a fifth under the measured ones, so the speeds are probably a tenth low.", "longitudinal_and_transverse_speeds_km_per_s": [7.03, 4.04], "at_300_k_w_per_m_k": 1.3, "at_high_temperature_w_per_m_k": 1.6}, "thermodynamics": {"method": "Our harmonic sums over the same r²SCAN+rVV10 modes of our DFT code, at constant volume.", "known_error": "They weren't checked against measurements. They leave out anharmonicity, expansion, the glass transition and the configurational entropy.", "heat_capacity_j_per_g_k": {"100 K": 0.242, "150 K": 0.406, "200 K": 0.549, "250 K": 0.668, "300 K": 0.764, "400 K": 0.905, "500 K": 0.996, "600 K": 1.06}, "vibrational_entropy_at_300_k_j_per_k_and_mole_of_atoms": 13.5, "zero_point_energy_mev_per_atom": 97.1}, "vibrations": {"method": "Our sums over the same harmonic r²SCAN+rVV10 modes and Allen–Feldman diffusivities of our DFT code, with the cells pooled. A participation ratio is 1 where all atoms share a mode's energy equally.", "known_error": "They weren't checked against measurements. In four cells of various glasses, VASP's wavenumbers agreed within about 5 cm⁻¹ (root mean square). So small a cell describes the lowest band poorly, and overstates a localised mode's participation ratio.", "columns": ["per cent of the modes", "their mean diffusivity in mm²/s", "per cent of the conductivity at 300 K", "their mean participation ratio at Γ", "per cent of the infrared intensity at Γ, by the Born charges of every cell"], "by_wavenumber_per_cm": {"0 to 100": [3.7, 1.07, 11.9, 0.37, 0.2], "100 to 200": [11.3, 0.722, 24.0, 0.49, 1.1], "200 to 300": [13.5, 0.603, 22.2, 0.47, 3.3], "300 to 400": [13.8, 0.493, 16.7, 0.48, 7.1], "400 to 500": [11.8, 0.41, 10.3, 0.46, 10.1], "500 to 600": [9.5, 0.373, 6.4, 0.4, 10.3], "600 to 700": [8.2, 0.327, 3.9, 0.35, 10.1], "700 to 800": [7.8, 0.247, 2.3, 0.28, 11.5], "800 to 900": [5.3, 0.193, 0.9, 0.16, 12.8], "900 to 1000": [4.7, 0.145, 0.5, 0.11, 8.5], "1000 to 1100": [5.5, 0.16, 0.4, 0.13, 12.9], "1100 to 1200": [4.1, 0.248, 0.4, 0.11, 10.4], "1200 to 1300": [0.6, 0.176, 0.0, 0.04, 1.5]}}, "dielectric_response": {"method": "Perturbation theory in r²SCAN+rVV10 by our DFT code, on a shifted 2×2×2 mesh, with the ions' part from the harmonic modes at Γ. One soft mode can dominate that part in a cell, so these are medians over every cell.", "known_error": "These weren't themselves checked against measurements. In 356 oxide cells both constants were a median 2% above those of a method in VASP, whose static constant erred by about 25% against measured oxides. That one was 1.6 to 1.8 times too high for five of nine films with much La or Zr, and only 0.4 to 0.6 of the four highest measured constants, those of Nb₂O₅, SrTa₂O₆, LaLuO₃ and a bismuth borate.", "electronic_dielectric_constant": 2.53, "static_dielectric_constant": 6.3, "mean_born_charges_e": {"Al": 2.76, "O": -1.71, "Si": 3.17}}, "run_times": ["r²SCAN+rVV10 relaxation, perturbation theory with a field and Allen–Feldman sums in our DFT code, 6 runs (100 to 103 atoms): 356 to 411 s each on 16 vCPUs (AMD EPYC)."]}